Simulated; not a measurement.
{"formula": "Fe5Ti3O12", "space_group": "P1", "property": "band gap and magnetic moments under pressure", "method": {"name": "r²SCAN+U (U = 2.5 eV on Fe and 1.4 eV on Ti), from cells of slightly less and more volume with the shape and atoms relaxed, at 0 K", "program": "dft", "known_error": "In our tests of r²SCAN on nine mostly stiff crystals without moments, the gap's dE/d ln V was on average 1.0 eV from the measured one and its dE/dP 7 meV per GPa, though a soft crystal's error per GPa can be many times that, and those tests say nothing of a magnet's slopes."}, "notes": ["The remaining notes are on the crystal's structure and ground state.", "In our tests on oxides, the gap in r²SCAN with a U missed measured ones by 0.5 eV on average, and was about as often too wide as too narrow.", "r²SCAN+U can choose the wrong magnetic order, or give one to a crystal that really has none."], "caution": "Some of these results are doubtful; see the notes after them.", "values": {"gap_slope_with_pressure_meV_per_GPa": null, "gap_slope_with_log_volume_eV": null, "least_direct_gap_slope_with_log_volume_eV": 1.4, "log_moment_slope_with_log_volume": 0.09, "hydrostatic_bulk_modulus_GPa": 187}, "structure": {"cell": {"a": 5.121, "b": 5.524, "c": 7.417, "alpha": 95.29, "beta": 90.18, "gamma": 89.54}, "sites": [["Fe", "1a", 0, 0, 0], ["Fe", "1a", 0.0013, 0.4244, 0.7967], ["Fe", "1a", 0.4942, 0.9341, 0.793], ["Fe", "1a", 0.5083, 0.9346, 0.2874], ["Fe", "1a", 1.0075, 0.428, 0.2918], ["Ti", "1a", 0.0013, 1, 0.4963], ["Ti", "1a", 0.4987, 0.5107, 0.0043], ["Ti", "1a", 0.5003, 0.5025, 0.5018], ["O", "1a", 0.1258, 0.0639, 0.2487], ["O", "1a", 0.1806, 0.3655, 0.5583], ["O", "1a", 0.1874, 0.7097, 0.906], ["O", "1a", 0.3008, 0.239, 0.914], ["O", "1a", 0.3324, 0.8609, 0.5444], ["O", "1a", 0.3805, 0.552, 0.2417], ["O", "1a", 0.6492, 0.5511, 0.7371], ["O", "1a", 0.6566, 0.8599, 0.0412], ["O", "1a", 0.6926, 0.2327, 0.4205], ["O", "1a", 0.8181, 0.7237, 0.4173], ["O", "1a", 0.8234, 0.365, 0.0385], ["O", "1a", 0.8761, 0.0647, 0.7359]], "relaxed_in": "r²SCAN+U (U = 2.5 eV on Fe and 1.4 eV on Ti)", "starting_structure": "a calculated one from the Materials Project"}, "ground_state": {"method": "r²SCAN+U", "program": "dft", "energy_above_hull_meV_per_atom": 28, "band_gap_eV": 1.16, "magnetic_order": "ferrimagnetic"}, "notes_on_the_results": {"notes": ["With 2% less and more volume (steps of 0.02 in ln V), and the shape and atoms relaxed, in the same magnetic order, the pressure changes by +3.94 and −3.53 GPa, which is a bulk modulus of 187 GPa. Each 1% of volume changes a by 0.30%, b by 0.43% and c by 0.28%, and the angles too.", "The r²SCAN+U gap changes by −33 meV when squeezed and by +5 meV when stretched. Those make no single slope, as the bottom of the conduction bands moves to another k-point when squeezed. The squeezed side alone gives a dE/d ln V of 1.65 eV and the stretched side 0.23, and neither counts as a result.", "The least direct gap changes by −26 meV when squeezed and by +30 meV when stretched, so its dE/d ln V is 1.40 eV and its dE/dP is −7.5 meV per GPa.", "The integral of the spin density's size, which is 1.04 μB per atom, changes by −0.19% when squeezed and by +0.17% when stretched, so d ln m/d ln V is 0.09. The net moment doesn't change."]}, "run_times": {"this_property": ["r²SCAN+U relaxation in a fixed cell, 9 runs (20 atoms, 192 k-points, spin-polarised): from 3.6 min (4 steps) to 7.8 min (7 steps) on 16 vCPUs (AMD EPYC), summing to 49 min.", "r²SCAN+U single point with band energies, 3 runs (20 atoms, 192 k-points, spin-polarised): from 77 s to 89 s (both of those: bands at 96 k-points) on 16 vCPUs (AMD EPYC), summing to 4.2 min.", "Together these used 14 vCPU-hours."]}}